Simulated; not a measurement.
{"formula": "ScMoN2", "space_group": "R-3m", "property": "Bader charges", "method": {"name": "r²SCAN, with Bader's analysis of the density", "program": "our DFT code", "known_error": "In our tests on over 100 crystals, our DFT code's and VASP's mean charges of an element differed by 0.01 e in the median, and by about 0.3 e at most, in perchlorates, where our DFT code's match a calculation with all the electrons."}, "notes": ["A Bader charge is not an oxidation state: in a salt it's usually smaller, and in an alloy it also counts how the atoms share the space.", "Our own script averages the atoms' charges, and gives any maximum of the density on a bond between two like atoms of a non-metal or metalloid to those atoms.", "Electrons between the atoms, as in an electride, count as an atom's unless the density has a maximum there."], "caution": "The crystal's structure or ground state is in some doubt; see the notes after the results.", "values": {"mean_charges_e": {"Sc": 1.83, "Mo": 1.62, "N": -1.73}, "mean_basin_volumes_Å3": {"Sc": 8.2, "Mo": 11.6, "N": 11.2}}, "structure": {"cell": {"a": 3.079, "c": 15.408}, "sites": [["Sc", "3a", 0, 0, 0], ["Mo", "3b", 0, 0, 0.5], ["N", "6c", 0, 0, 0.2502]], "relaxed_in": "r²SCAN", "starting_structure": "a calculated one from the Alexandria database"}, "ground_state": {"method": "r²SCAN", "program": "our DFT code", "energy_above_hull_meV_per_atom": 64, "magnetic_order": "antiferromagnetic"}, "notes_on_the_results": {"notes": ["The remaining notes are on the crystal's structure and ground state.", "Only some starts reach its moments, and DFT often gives such a metal moments that the real one lacks, so this one's may not be real."]}, "run_times": {"this_property": ["Our DFT code, r²SCAN single point with Bader charges (8 atoms, 1,024 k-points, spin-polarised): 26 s on 16 vCPUs (AMD EPYC)."]}}